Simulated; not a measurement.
{"formula": "Ca4Pu3RuN8", "space_group": "R-3m", "property": "plasma frequency and Fermi velocity", "method": {"name": "r²SCAN", "program": "The DFT code and BoltzTraP2 26.3.1", "known_error": "In our tests on 28 metals, its plasma frequencies missed the measured ones by 13% in the median and were mostly too high, most of all in the magnets Fe and FeSn, at 1.7 and 2.6 times the measured."}, "notes": ["BoltzTraP2 interpolated the bands from 1834 irreducible k-points. The sums over the Fermi surface are at 300 K, without spin–orbit coupling. The plasma frequency is Drude's, unscreened. All electrons are taken to have one mean free path λ, which isn't calculated. Correlations that make electrons heavier are left out.", "In reality an actinide's 5f bands are much changed by spin–orbit coupling and by correlation, which are left out, so these figures are only a rough guide wherever those bands reach the Fermi level.", "These are the figures of the magnetic order that is given, and can change much with that order.", "The remaining notes are on the crystal's structure and ground state.", "A partly filled 5f shell has several states in r²SCAN, and a calculation can end in one that is up to 0.1 eV per atom above the lowest, with another gap and another ranking of the magnetic orders. In our tests, r²SCAN's volumes for metals with moments on plutonium ran from 6% too small to 10% too large.", "The ground state's moments on plutonium are the spins alone, without the orbital moments that spin–orbit coupling brings. The real moments on plutonium, and their order, may be quite different, and in many such metals they vanish.", "DFT can miss strong correlation in the 5f bands of plutonium, so the real states at the Fermi level may be quite different.", "r²SCAN can give a metal moments that are too large, or that the real one lacks, and can choose the wrong order."], "caution": "Some of these results are doubtful; see the notes after them.", "values": {"plasma_frequency_eV": 0.64, "rms_fermi_velocity_1e5_m_per_s": 1.05, "resistivity_times_mean_free_path_1e-16_ohm_m2": 140, "lowest_plasma_frequency_eV": 0.31, "highest_plasma_frequency_eV": 0.76, "resistivity_times_mean_free_path_along_best_axis_1e-16_ohm_m2": 104, "resistivity_times_mean_free_path_along_worst_axis_1e-16_ohm_m2": 454, "spin_polarisation_of_current_percent": 100}, "structure": {"cell": {"a": 6.754, "c": 16.893}, "sites": [["Ca", "3a", 0, 0, 0], ["Ca", "9e", 0.5, 0, 0], ["Pu", "9d", 0.5, 0, 0.5], ["Ru", "3b", 0, 0, 0.5], ["N", "6c", 0, 0, 0.2417], ["N", "18h", 0.1672, 0.8328, 0.094]], "relaxed_in": "r²SCAN", "starting_structure": "a calculated one from the Alexandria database"}, "ground_state": {"method": "r²SCAN", "program": "dft", "energy_above_hull_meV_per_atom": 36, "magnetic_order": "ferrimagnetic"}, "notes_on_the_results": {"notes": ["The plasma frequency is 0.76 eV in the ab plane and 0.31 along c, with a root mean square of 0.64.", "The resistivity times λ is 104 × 10⁻¹⁶ Ω m² in the ab plane and 454 along c, with a harmonic mean of 140.", "The mean plasma frequency is 0.64 eV for the majority spin and 0.00 eV for the minority spin, which add in squares. In these sums the two spins have 0.20 and 0.00 states per eV and atom. With one relaxation time, the current's spin polarisation is 100%, in favour of the majority spin.", "In this method it has few carriers, whose number rests on a slight overlap of the bands, so these figures are only rough.", "The remaining notes are on the crystal's structure and ground state.", "Spin–orbit coupling takes the ground state's density of states at the Fermi level from 0.24 to 0.12 per eV per atom."]}, "run_times": {"this_property": ["r²SCAN single point with band energies, 13 runs (16 atoms, 1,024 k-points, spin-polarised): from 62 s (bands at 320 k-points) to 4.9 min (bands at 335 k-points) on 16 vCPUs, summing to 34 min.", "BoltzTraP2, band interpolation and Boltzmann transport, 5 runs (16 atoms): from 3 s (11 bands, 288 irreducible k-points) to 18 s (10 bands, 1,834 irreducible k-points) on 4 vCPUs (AMD EPYC), summing to 34 s.", "Together these used 9.0 vCPU-hours."]}}